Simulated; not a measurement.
{"formula": "MgCdS2", "space_group": "C2/m", "property": "band gap", "method": {"name": "HSE06, without phonons or spin–orbit coupling, but for the values that name the coupling", "program": "dft", "known_error": "In our tests on 150 semiconductors to which it gave 1 to 4 eV, HSE06 missed the measured gap by 0.3 eV on average, and was up to about 1 eV too narrow in ionic ones."}, "notes": ["Coordinates of k are in the reciprocal axes of the conventional cell."], "caution": "The crystal's structure or ground state is in some doubt; see the notes after the results.", "structure": {"cell": {"a": 13.36, "b": 4.352, "c": 7.514, "beta": 123.77}, "sites": [["Mg", "4i", 0.1261, 0, 0.4573], ["Cd", "4i", 0.3753, 0, 0.0395], ["S", "4i", 0.1158, 0, 0.779], ["S", "4i", 0.3664, 0, 0.6948]], "relaxed_in": "r²SCAN", "starting_structure": "a calculated one from the Alexandria database"}, "values": {"band_gap_eV": 3.06, "gap_type": "direct", "valence_top_at": "Γ", "conduction_bottom_at": "Γ", "least_direct_gap_eV": 3.06, "band_gap_with_spin_orbit_eV": 3.06}, "ground_state": {"method": "r²SCAN", "program": "dft", "energy_above_hull_meV_per_atom": 74, "band_gap_eV": 2.51, "magnetic_order": "none"}, "notes_on_the_results": {"notes": ["The valence bands are as high at a point near k = (0, 0.14, 0.5), to within 0.01 eV.", "Spin–orbit coupling doesn't change the gap in r²SCAN on this structure, and so is taken not to change HSE06's.", "The remaining notes are on the crystal's structure and ground state.", "Another structure of this formula, one built by analogy in space group P-4m2, lies 56 meV per atom below the crystal."]}, "run_times": {"this_property": ["HSE06 single point with band energies (8 atoms, 54 k-points, bands at 6 k-points): 14 s on 16 vCPUs (AMD EPYC).", "r²SCAN+SOC single point with band energies (8 atoms, 48 k-points, with a search for the band edges over many further k-points): 8 s on 16 vCPUs (AMD EPYC).", "Together these used 5.9 vCPU-minutes.", "Of these, the runs added for a study of the band edges with spin–orbit coupling (methods run: r²SCAN+SOC) used 2.1 vCPU-minutes.", "A calculation may also rest on runs that weren't added for it."]}}